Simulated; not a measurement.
{"formula": "TaGa2Al", "space_group": "I4/mmm", "property": "optical response and colour of a metal", "method": {"name": "r²SCAN", "program": "dft", "known_error": "In our tests on 21 metals, its reflectance near 633 nm missed the measured one by 4 percentage points in the median, but by 19 to 28 in copper, TiN and AuAl₂, and in an earlier test by 38 in VN."}, "notes": ["The spectrum is that of independent particles, without local fields or spin–orbit coupling. The free electrons' damping isn't calculated, but taken as 0.1 eV. The transitions between bands are smeared by 0.1 eV, and their lifetimes, which would smooth peaks and dips, are left out.", "A reflectance is a flat surface's at normal incidence, and the colour is that of its mirror reflection in daylight. They and ε are means over polarisations. The film is free-standing and has that mean ε, and the sunlight is AM1.5G. The sphere is far smaller than the wavelength, and a value for a range is a mean over photon energy. The dip is the lowest clear local minimum from 390 to 750 nm, and its place is only rough.", "The lowest plasmon is taken as the first energy at which ε₁ rises through zero with an ε₂ under 2, or under 5 if that zero is sharp. The strongest peak of energy loss can lie far higher. Over 8 eV ε₁ often grazes zero, so the plasmon can be many eV wide, and another zero could have counted. Its energy hasn't been tested against measurement."], "values": {"unscreened_plasma_energy_of_free_electrons_eV": 2.17, "least_unscreened_plasma_energy_over_polarisations_eV": 1.81, "polarisation_of_plasmon_and_onset": "along c", "lowest_plasmon_eV": 17.53, "interband_onset_eV": null, "reflectance_percent": {"450 nm": 56, "550 nm": 49, "633 nm": 52, "650 nm": 53}, "permittivity_at_633_nm": {"ε1": 17, "ε2": 24}, "dip_in_reflectance": {"wavelength_nm": 530, "reflectance_percent": 49}, "interband_ε2": {"0.5 eV": 8.9, "0.75 eV": 9.0, "1 eV": 11, "1.25 eV": 13, "1.5 eV": 23, "2 eV": 23, "3 eV": 34, "5 eV": 19}, "colour_CIELAB": {"L*": 76, "a*": 4, "b*": -6, "C*": 7}, "sunlight_absorbed_by_an_opaque_piece_percent": 49, "daylight_through_a_10_nm_film_percent": 20, "width_of_hyperbolic_range_eV": 0.0, "absorption_of_a_small_sphere_in_water_um2_per_um3": {"400 to 700 nm": 5.7, "700 to 1350 nm": 1.9}, "mean_interband_ε2_from_800_to_2500_nm": 12}, "structure": {"cell": {"a": 3.808, "c": 8.53}, "sites": [["Ta", "2a", 0, 0, 0], ["Ga", "4d", 0, 0.5, 0.25], ["Al", "2b", 0, 0, 0.5]], "relaxed_in": "r²SCAN", "starting_structure": "a calculated one from the Open Quantum Materials Database"}, "ground_state": {"method": "r²SCAN", "program": "dft", "energy_above_hull_meV_per_atom": 66, "magnetic_order": "none"}, "notes_on_the_results": {"notes": ["The free electrons' plasma energy is 2.17 eV (1.8 across c and 2.7 along c). The plasmon is given for light polarised along c, where the crystal conducts best. That polarisation's ε₁ first rises through zero at 0.54 eV, but with an ε₂ of 9.2 that is too damped to count as a plasmon. The lowest zero that is sharp, or has little loss, is the plasmon at 17.53 eV.", "Up to 8 eV, the mean ε₂ of the transitions between bands has local peaks of 26 at 1.7 eV and 35 at 3.0 eV. For light polarised along c, the ε₂ of the transitions between bands is already over 1 at 0.3 eV, the lowest energy that is looked at, so no onset is given. A clear window, in which it stays under 1 just above the plasmon, is looked for only where the plasmon lies under 5 eV.", "At 633 nm, depending on the polarisation, it reflects 49% across c and 58% along c, a contrast of 9 points.", "The absorption of a small sphere of it in water has no strong, clear peak between 0.5 and 5 eV, but rises to 28 μm² per μm³ by 5 eV. The sphere's plasmon needs ε₁ near −3.5 and a small ε₂.", "From 3.50 eV to 4.00 eV, ε₁ is negative for one polarisation and positive for another, and that is the widest of several such stretches. But to count as hyperbolic it has to be larger in size than ε₂ in both, and no such range is 0.05 eV wide. Within that stretch it comes nearest at 3.84 eV, where ε is 2.1 + 26i across c and −1.8 + 20i along c.", "The remaining notes are on the crystal's structure and ground state.", "The crystal lies 66 meV per atom above another structure of this formula, one from Alexandria in space group I-4m2."]}, "run_times": {"this_property": ["r²SCAN single point with independent-particle optics (4 atoms, 972 k-points, 486-point k-mesh for the optics, 47 bands, k·p interpolation between the k-points): 26 s on 4 vCPUs (Intel Xeon)."]}}